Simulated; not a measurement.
{"formula": "Ba3Al2ZrO8", "space_group": "P-3m1", "property": "orbital make-up of the electronic states", "method": {"name": "r²SCAN, with Löwdin's projections of the states", "program": "our DFT code", "known_error": "In our tests on 61 crystals, our DFT code and VASP agreed within 0.05 eV on a centre and 1 point on a share nine times in ten, but another choice of orbitals often changes a share by 10 to 60% of itself, and typically moves a centre by 0.1 eV, or by 0.3 for an early metal's d and 0.7 for a metal's p."}, "notes": ["Our DFT code projects the states on free atoms' orbitals, made orthogonal by Löwdin's method, and our own script averages over energy, so counts and shares are approximate.", "A shell's centre is the mean energy of the middle 80% of its filled states, over all its element's atoms, and its marks are the means around their 10% and 90% points. Its count includes its share of the bonds, so a formally empty shell has one too.", "What a shell has below the lowest energy that is counted, as in the 2s bands of N, O and F, is left out, so its count can be short.", "Energies are from the valence-band top, and states are counted down to −12 eV, or −17 for Ba 5p. A shell may have gaps between its marks, so its centre is a mean and needn't be a level. Weight in a distant band can pull a mark far out, and the centre too.", "The shares of the highest filled and the lowest empty state are means over any states that are degenerate with them. Those within 0.3 eV can differ, since a flatter band nearby can outweigh that state.", "The rest of the states lies in shells that aren't named, such as most elements' outer s, or in no orbital, as between the atoms. Most metals' empty p shells aren't projected on, so their neighbours' counts and shares take in part of that weight.", "The empty d shell of Ba is projected on for the shares, and not for the counts.", "The d shell of Ba is wide enough to take in part of the neighbours' states, so its weight in the filled states can be too high.", "These states are calculated without spin–orbit coupling, which would split Ba 5p.", "The remaining notes are on the crystal's structure and ground state.", "The gap in r²SCAN is typically 20 to 30% too narrow, by our tests."], "values": {"filled_shells": {"Ba 5p": {"electrons_per_atom": 5.9, "centre_eV": -11.0, "lower_mark_eV": -11.5, "upper_mark_eV": -9.8}, "Al 3p": {"electrons_per_atom": 0.8, "centre_eV": -3.12, "lower_mark_eV": -7.7, "upper_mark_eV": -1.1}, "Zr 4d": {"electrons_per_atom": 1.9, "centre_eV": -3.69, "lower_mark_eV": -5.8, "upper_mark_eV": -2.3}, "O 2p": {"electrons_per_atom": 5.2, "centre_eV": -2.21, "lower_mark_eV": -4.4, "upper_mark_eV": -0.6}}, "shares_within_0.3_eV_of_the_valence_band_top_percent": {"O 2p": 92, "Ba 5d": 4, "Al 3p": 1, "the rest": 2}, "shares_within_0.3_eV_of_the_conduction_band_bottom_percent": {"Zr 4d": 66, "Ba 5d": 15, "O 2p": 11, "Al 3p": 3, "the rest": 5}, "shares_of_the_highest_filled_state_percent": {"O 2p": 95, "Ba 5d": 2, "Al 3p": 1, "the rest": 2}, "shares_of_the_lowest_empty_state_percent": {"Zr 4d": 55, "Ba 5d": 15, "O 2p": 8, "Al 3p": 8, "the rest": 15}}, "structure": {"cell": {"a": 5.765, "c": 7.414}, "sites": [["Ba", "1a", 0, 0, 0], ["Ba", "2d", "1/3", "2/3", 0.3208], ["Al", "2d", "1/3", "2/3", 0.7669], ["Zr", "1b", 0, 0, 0.5], ["O", "2d", "1/3", "2/3", 0.9965], ["O", "6i", 0.1694, 0.8306, 0.6688]], "relaxed_in": "r²SCAN", "starting_structure": "a calculated one from the Alexandria database"}, "ground_state": {"method": "r²SCAN", "program": "our DFT code", "energy_above_hull_meV_per_atom": 48, "magnetic_order": "none"}, "notes_on_the_results": {"notes": ["The highest energy at which Ba 5p holds most of the states is −10.51 eV, and the next band begins 4.95 eV above that."]}, "run_times": {"this_property": ["Our DFT code, r²SCAN single point with density of states, 2 runs (14 atoms, 100 k-points, 968-point k-mesh for the density of states): 15 to 18 s each on 16 vCPUs (AMD EPYC).", "Of these, the runs added for the analysis of the shells (methods run: r²SCAN) used 4.0 vCPU-minutes.", "Of these, the runs added for the analysis of the band edges (methods run: r²SCAN) used 4.8 vCPU-minutes.", "A calculation may also rest on runs that weren't added for it."]}}